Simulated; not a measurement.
{"formula": "Zr3Pd2PtIn3", "space_group": "P-62m", "property": "orbital make-up of the electronic states", "method": {"name": "r²SCAN, with Löwdin's projections of the states", "program": "our DFT code", "known_error": "In our tests on 61 crystals, our DFT code and VASP agreed within 0.05 eV on a centre and 1 point on a share nine times in ten, but another choice of orbitals often changes a share by 10 to 60% of itself, and typically moves a centre by 0.1 eV, or by 0.3 for an early metal's d and 0.7 for a metal's p."}, "notes": ["Our DFT code projects the states on free atoms' orbitals, made orthogonal by Löwdin's method, and our own script averages over energy, so counts and shares are approximate.", "A shell's centre is the mean energy of the middle 80% of its filled states, over all its element's atoms, and its marks are the means around their 10% and 90% points. Its count includes its share of the bonds, so a formally empty shell has one too.", "Energies are from the Fermi level, and states are counted down to −12 eV, or −17 for Zr 4d, In 5s and In 5p. A shell may have gaps between its marks, so its centre is a mean and needn't be a level. Weight in a distant band can pull a mark far out, and the centre too.", "Densities of states are of both spins, and are converged to about 5%, except beside narrow peaks and in dips. Those at the Fermi level are averaged over about 0.1 eV, so beside a steep edge they take in its tail.", "The rest of the states lies in shells that aren't named, such as most elements' outer s, or in no orbital, as between the atoms. Most metals' empty p shells aren't projected on, so their neighbours' counts and shares take in part of that weight.", "These states are calculated without spin–orbit coupling, which would split In 5p and Pt 5d."], "values": {"filled_shells": {"Zr 4d": {"electrons_per_atom": 2.9, "centre_eV": -2.31, "lower_mark_eV": -5.4, "upper_mark_eV": -0.4}, "Pd 4d": {"electrons_per_atom": 9.2, "centre_eV": -3.83, "lower_mark_eV": -4.6, "upper_mark_eV": -2.7}, "Pt 5d": {"electrons_per_atom": 8.9, "centre_eV": -3.94, "lower_mark_eV": -5.4, "upper_mark_eV": -2.4}, "In 5s": {"electrons_per_atom": 1.1, "centre_eV": -6.38, "lower_mark_eV": -8.5, "upper_mark_eV": -2.3}, "In 5p": {"electrons_per_atom": 2.4, "centre_eV": -2.95, "lower_mark_eV": -6.2, "upper_mark_eV": -0.6}}, "states_at_the_fermi_level_per_eV_per_atom": 0.32, "mean_states_per_eV_per_atom_in_ranges_from_the_fermi_level": {"−1.5 to 0 eV": 0.58, "−0.3 to 0 eV": 0.28, "0 to 0.3 eV": 0.55, "0 to 1.5 eV": 0.74}, "shares_at_the_fermi_level_percent": {"Zr 4d": 62, "In 5p": 12, "Pd 4d": 11, "Pt 5d": 3, "In 5s": 1, "the rest": 10}, "states_at_the_fermi_level_per_eV_per_atom_of_its_element": {"Zr 4d": 0.61, "Pd 4d": 0.16, "Pt 5d": 0.098, "In 5s": 0.013, "In 5p": 0.12}}, "structure": {"cell": {"a": 7.465, "c": 3.648}, "sites": [["Zr", "3f", 0.3937, 0, 0], ["Pd", "2d", "1/3", "2/3", 0.5], ["Pt", "1a", 0, 0, 0], ["In", "3g", 0.7288, 0, 0.5]], "relaxed_in": "r²SCAN", "starting_structure": "a calculated one from the Open Quantum Materials Database"}, "ground_state": {"method": "r²SCAN", "program": "our DFT code", "energy_above_hull_meV_per_atom": 40, "magnetic_order": "none"}, "notes_on_the_results": {"notes": ["Within 1.5 eV of the Fermi level the density of states, per eV and atom and averaged over about 0.1 eV, is highest (1.16) at +0.80 eV. Within 1.5 eV of the Fermi level it is lowest (0.28) at −0.15 eV."]}, "run_times": {"this_property": ["Our DFT code, r²SCAN single point with density of states (9 atoms, 360 k-points, 1,800-point k-mesh for the density of states): 22 s on 16 vCPUs (AMD EPYC)."]}}